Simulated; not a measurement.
{"formula": "Hf2Zr3Fe2", "space_group": "C2/m", "property": "electric field gradients and quadrupole couplings", "method": {"name": "r²SCAN", "program": "dft", "known_error": "In our tests on 74 crystals, none a known magnet or with a U, 83 quadrupole couplings lay typically 10% from the measured ones, but small ones can be far off, and in four salts with nearly degenerate d orbitals Fe's Mössbauer splittings were mostly 1.6 to 3 times too large."}, "notes": ["The gradients are for atoms at rest. Vzz is the tensor's principal value of largest size. A coupling is the size of eQVzz/h, for the isotope's tabulated quadrupole moment Q (Stone, IAEA, INDC(NDS)-0833, 2021). A site's number counts its element's sites in the structure's order.", "Spin–orbit coupling is left out, which can move the gradients at and beside Hf. In our tests it moved some heavy elements' by next to nothing, and Bi's in Bi₂Se₃ by over half.", "The gradients are those of the magnetic state, whose order, uneven filling of the orbitals or slight distortion can give a site a gradient or an asymmetry that the structure's symmetry forbids. Where it makes a site's atoms differ, the largest is given. An NQR line leaves out the hyperfine field of that order, which would split it.", "The remaining notes are on the crystal's structure and ground state.", "r²SCAN puts the magnetic metals Cr, Fe and Co too low in energy beside many of their compounds, so one that has been made can seem unstable, most of all where that element is among its competing phases.", "r²SCAN can give a metal moments that are too large, or that the real one lacks, and can choose the wrong order."], "caution": "Some of these results are doubtful; see the notes after them.", "structure": {"cell": {"a": 10.977, "b": 3.282, "c": 8.351, "beta": 115.7}, "sites": [["Hf", "4i", 0.3354, 0, 0.1759], ["Zr", "2a", 0, 0, 0], ["Zr", "4i", 0.1124, 0, 0.4333], ["Fe", "4i", 0.3213, 0, 0.7589]], "relaxed_in": "r²SCAN", "starting_structure": "a calculated one from the Alexandria database"}, "values": {"sites": {"Hf": {"Vzz_1e21_V_per_m2": -8.83, "asymmetry": 0.68, "Vzz_axis": "along b", "isotope": "177Hf", "quadrupole_coupling_size_MHz": 719, "highest_NQR_line_MHz": 147}, "Zr1": {"Vzz_1e21_V_per_m2": -5.64, "asymmetry": 0.37, "isotope": "91Zr", "quadrupole_coupling_size_MHz": 24.0, "highest_NQR_line_MHz": 7.02}, "Zr2": {"Vzz_1e21_V_per_m2": -4.29, "asymmetry": 0.68, "isotope": "91Zr", "quadrupole_coupling_size_MHz": 18.3, "highest_NQR_line_MHz": 5.09}, "Fe": {"Vzz_1e21_V_per_m2": -3.28, "asymmetry": 0.77}}}, "ground_state": {"method": "r²SCAN", "program": "dft", "energy_above_hull_meV_per_atom": 126, "magnetic_order": "antiferromagnetic"}, "notes_on_the_results": {"notes": ["At Zr1, Zr2 and Fe, a coarser mesh of k-points may change the gradient by up to a quarter, or by 0.04 × 10²¹ V/m² where it is small."]}, "run_times": {"this_property": ["r²SCAN single point with electric field gradients, 2 runs (7 atoms, spin-polarised): 3.4 min (1,458 k-points) and 5.8 min (2,904 k-points) on 16 vCPUs (AMD EPYC)."]}}